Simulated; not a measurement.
{"formula": "(XeF2)(IF5)", "space_group": "I4/m", "property": "orbital make-up of the electronic states", "method": {"name": "r²SCAN+rVV10, with Löwdin's projections of the states", "program": "our DFT code", "known_error": "In our tests on 61 crystals, our DFT code and VASP agreed within 0.05 eV on a centre and 1 point on a share nine times in ten, but another choice of orbitals often changes a share by 10 to 60% of itself, and typically moves a centre by 0.1 eV, or by 0.3 for an early metal's d and 0.7 for a metal's p."}, "notes": ["Our DFT code projects the states on free atoms' orbitals, made orthogonal by Löwdin's method, and our own script averages over energy, so counts and shares are approximate.", "A shell's centre is the mean energy of the middle 80% of its filled states, over all its element's atoms, and its marks are the means around their 10% and 90% points. Its count includes its share of the bonds, so a formally empty shell has one too.", "What a shell has below the lowest energy that is counted, as in the 2s bands of N, O and F, is left out, so its count can be short.", "Energies are from the valence-band top, and states are counted down to −12 eV. A shell may have gaps between its marks, so its centre is a mean and needn't be a level. Weight in a distant band can pull a mark far out, and the centre too.", "The shares of the highest filled and the lowest empty state are means over any states that are degenerate with them. Those within 0.3 eV can differ, since a flatter band nearby can outweigh that state.", "The rest of the states lies in shells that aren't named, such as most elements' outer s, or in no orbital, as between the atoms.", "These states are calculated without spin–orbit coupling, which would split I 5p and Xe 5p.", "The remaining notes are on the crystal's structure and ground state.", "In a crystal of molecules, the gap in r²SCAN+rVV10 was typically 35 to 45% narrower than by G₀W₀ in our tests."], "structure": {"cell": {"a": 7.468, "c": 10.64}, "sites": [["Xe", "4c", 0, 0.5, 0], ["I", "4e", 0, 0, 0.2082], ["F", "4e", 0, 0, 0.3817], ["F", "8h", 0.1033, 0.2488, 0], ["F", "16i", 0.0643, 0.7573, 0.2387]], "relaxed_in": "r²SCAN+rVV10", "starting_structure": "a measured one from the Crystallography Open Database"}, "values": {"filled_shells": {"Xe 5p": {"electrons_per_atom": 4.6, "centre_eV": -1.95, "lower_mark_eV": -5.2, "upper_mark_eV": -0.3}, "I 5p": {"electrons_per_atom": 1.8, "centre_eV": -5.67, "lower_mark_eV": -6.4, "upper_mark_eV": -1.3}, "F 2p": {"electrons_per_atom": 5.4, "centre_eV": -2.78, "lower_mark_eV": -5.5, "upper_mark_eV": -1.3}}, "shares_within_0.3_eV_of_the_valence_band_top_percent": {"F 2p": 48, "Xe 5p": 44, "I 5p": 2, "the rest": 5}, "shares_within_0.3_eV_of_the_conduction_band_bottom_percent": {"Xe 5p": 58, "F 2p": 34, "I 5p": 2, "the rest": 6}, "shares_of_the_highest_filled_state_percent": {"F 2p": 51, "Xe 5p": 37, "I 5p": 3, "the rest": 9}, "shares_of_the_lowest_empty_state_percent": {"Xe 5p": 58, "F 2p": 34, "I 5p": 1, "the rest": 7}}, "ground_state": {"method": "r²SCAN+rVV10", "program": "our DFT code", "energy_above_hull_meV_per_atom": 0, "magnetic_order": "none"}, "notes_on_the_results": {"notes": ["The remaining notes are on the crystal's structure and ground state.", "Its volume ends 7% smaller than in the measured structure from which it began. The calculation leaves out thermal and zero-point expansion."]}, "run_times": {"this_property": ["Our DFT code, r²SCAN+rVV10 single point with density of states (18 atoms, 5×5×5 k-mesh, 11×11×11 k-mesh for the density of states): 40 s on 16 vCPUs (Intel Xeon)."]}}